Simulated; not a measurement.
{"formula": "HgCd7Te8", "space_group": "F-43m", "property": "point defect", "of": {"defect": "In on Cd's site", "site": ["Cd", "24g", 0.0003, 0.25, 0.25]}, "method": {"name": "r²SCAN+rVV10 supercell at one k-point, searched from several starting structures in PBEsol, corrected for its size, and set against HSE06's band edges, with the energies of the states that are stable or nearly so from a larger supercell of 128 atoms", "program": "VASP 6.6.1, with our DFT code for the band edges and the permittivity, and pydefect 0.10.1 for the correction", "known_error": "Twenty donors' levels were 0.15 eV from measured ones on average, but the seven deeper than 0.1 eV were 0.4 off and the worst 1.4; formation energies were 0.5 eV off for Schottky and Frenkel pairs, nearly all in halides, and a like calculation of neutral oxygen vacancies was 0.8 eV off; those tests had no larger supercell."}, "notes": ["Only the nearest neighbours are listed, so longer bonds may be left out. An element's sites are numbered in the order in which the structure lists them.", "The remaining notes are on the crystal's structure and ground state.", "Without spin–orbit coupling, a narrow gap in r²SCAN+rVV10 of a compound of Sb, Te, Hg or Tl can be too wide as well as too narrow.", "With spin–orbit coupling a gap in r²SCAN+rVV10 is usually too narrow, so it needn't be nearer the real one than the gap without."], "caution": "The crystal's structure or ground state is in some doubt; see the notes after the results.", "values": {"host_band_gap_eV": 1.28, "stable_charges": [1, 0], "transition_levels": [{"charges": "+1/0", "above_valence_band_eV": 1.27, "below_conduction_band_eV": 0.01, "kind": "shallow donor"}], "formation_energy_with_fermi_level_at_valence_band_top_eV": {"+1": -0.61, "0": 0.66, "-1": 2.65}, "formation_energy_with_fermi_level_in_mid_gap_eV": 0.03, "growth_for_these_energies": {"favours_the_defect": "most", "chemical_potentials_from_elements_at_0_K_eV": {"In": -0.71, "Cd": -0.71}, "in_equilibrium_with": ["elemental Hg", "solid CdTe from the Materials Project", "solid HgTe from the Materials Project", "solid Hg₅In₂Te₈ from the Materials Project"]}}, "structure": {"cell": {"a": 13.037}, "sites": [["Hg", "4a", 0, 0, 0], ["Cd", "4b", 0.5, 0.5, 0.5], ["Cd", "24g", 0.0003, 0.25, 0.25], ["Te", "16e", 0.375, 0.375, 0.375], ["Te", "16e", 0.8747, 0.8747, 0.8747]], "relaxed_in": "r²SCAN+rVV10", "starting_structure": "an ordered model of a disordered alloy, made by putting other elements into a structure from the Materials Project or the Crystallography Open Database and relaxing it with the learned potential PET-OMat"}, "ground_state": {"method": "r²SCAN+rVV10", "program": "our DFT code", "energy_above_hull_meV_per_atom": 2, "magnetic_order": "none"}, "notes_on_the_results": {"notes": ["Charges from +1 to −1 were calculated, in a supercell of 64 atoms whose images lie 13.0 Å apart. There, at one mean-value k-point, away from Γ, VASP relaxed 25 defect structures with PBEsol, and then, with r²SCAN+rVV10, the best at each charge that the defect held. A relaxation stops, often at its first step in the second functional, once it is predicted to gain under 4 meV more in the first or 8 meV in the second, and that gain is counted. One that runs out of steps may have up to 50 meV left. The size correction (after Kumagai and Oba) uses a static permittivity of 11.7. Each of two sites of Cd had its own search through the charges. The numbers here are for the site Cd2, on which the defect costs least in r²SCAN+rVV10, to within 0.05 eV, at a charge of +1.", "Aligned by the mean electrostatic potential, HSE06's valence-band top lies 0.22 eV below r²SCAN+rVV10's, and its conduction-band bottom 0.21 eV above r²SCAN+rVV10's, whose gap is 0.85 eV with the supercell's settings. These values leave out spin–orbit coupling, which narrows the ground state's gap by 0.25 eV. Unless it is said below, a deep level stays put while those edges move, so its depth changes by that edge's shift.", "With r²SCAN+rVV10, VASP also relaxed the states that are stable or nearly so in a larger supercell, of 128 atoms whose images lie 18.4 Å apart, and corrected them likewise. That changed their energies by +0.01 eV at +1. The results include those changes, while the structures and any other state's energy are the first cell's. Counting from the valence-band top, the first cell alone gave (+1/0) shallow, under 0.01 eV from the conduction-band bottom by a hydrogen-like model.", "The level (+1/0) is shallow: no deeper state of its electron was found by a search that began in PBEsol, and a hydrogen-like model with a calculated band mass of 0.097 free-electron masses binds it by under 0.01 eV. No negative state was found to be stable in the gap (though the crossing (+1/−1) lies only 0.35 eV inside the conduction band).", "At a charge of +1, it has 4 Te at 2.81 Å, where Cd had 4 Te at 2.82 Å.", "At a charge of −1 it or the atoms near it can rearrange, but the best such structure that was found misses being stable by 0.72 eV where it comes nearest: it has 3 Te at 3.02 Å, 2 Cd at 3.24 Å and 1 Hg at 3.29 Å, where Cd had 4 Te at 2.82 Å (of which 1 Te is now 4.41 Å away), and lies 2.0 Å off the site.", "These energies put the crystal 2 meV per atom above its competing phases of other formulas, which is within the functional's error, so it is taken as level with them, which narrows the chemical potentials' range or fixes them.", "At a charge of −1 the extra electrons spread widely from each of the search's usual starting structures that settled in PBEsol, whose conduction band lies too low. So four distorted starting structures were relaxed again at a k-point where that band lies 0.61 eV higher. The lowest structure that kept those electrons localised was relaxed in r²SCAN+rVV10 at the usual k-point, and kept them there too.", "The levels on the other site are only for information, and are from r²SCAN+rVV10's energies in the first supercell, counted from HSE06's valence-band top. On Cd1 it costs 0.03 eV more in mid-gap, and has (+1/0) shallow, under 0.01 eV from the conduction-band bottom by a hydrogen-like model.", "With the Fermi level less than 0.61 eV above the valence-band top its energy is below zero, so it would form until it had pushed the Fermi level back.", "The remaining notes are on the crystal's structure and ground state.", "The ground state's band edges weren't searched for again with spin–orbit coupling, so its gap with that may be too wide."]}, "run_times": {"this_property": ["Our DFT code, r²SCAN single point, 2 runs (16 atoms): 5 s (16 k-points) and 16 s (4×4×4 k-mesh) on 4 vCPUs (AMD EPYC).", "Our DFT code, r²SCAN single point with band energies (16 atoms, 4×4×4 k-mesh, bands at 20 k-points): 15 s on 16 vCPUs (AMD EPYC).", "Our DFT code, r²SCAN single point with band energies, 2 runs (16 atoms, 4×4×4 k-mesh): 23 s (bands at 2 k-points) and 26 s (bands at 4 k-points) on 4 vCPUs (AMD EPYC).", "Our DFT code, HSE06 single point with band energies (16 atoms, 3×3×3 k-mesh, bands at 1 k-point): 93 s on 16 vCPUs (AMD EPYC).", "Our DFT code, r²SCAN DFPT Γ-point phonons, permittivity and Born charges with their ground state (16 atoms, 4×4×4 k-mesh, further k-points of its own for the field's response): 3.0 min on 16 vCPUs (AMD EPYC).", "pydefect, finite-size charge corrections, 26 runs: 2 to 4 s each on 4 vCPUs, summing to 68 s.", "Its runs, timed or not, include those on the perfect crystal, and any on an element, but not those behind its hull of competing phases."]}}